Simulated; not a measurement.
{"material": "amorphous Ta₀.₆Ge₀.₄O₂.₃ on Ge", "family": "amorphous insulators on silicon, germanium and other cubic channels", "design": {"channel": "Ge", "host": "Ta", "guest": "Ge", "share": 0.4, "nitrogen": 0}, "what": "one periodic stack of amorphous Ta₀.₆Ge₀.₄O₂.₃ and Ge(001), with two interfaces", "formula": "Ta24Ge104O108", "method": "A stack is periodic, with two abrupt interfaces on Ge(001), and has no native oxide, interlayer, hydrogen or fixed charge. The insulator has just enough extra anions to take the electrons of the faces' cut bonds. The insulator was melted and quenched between the faces by the learned potential PET-MAD, with every mass set to 25 u, under restraints that keep the channel whole, its back bonds free of anions, the anions apart and the film unpolarised. Then r²SCAN relaxed it for up to about eight steps at one k-point, with the channel's inner planes held, and lined up the two sides by the potentials at their atoms. The insulator's edges are medians over 6 cells of the glass alone, which PET-MAD quenched and r²SCAN relaxed. They are from PBE0 with 1/ε∞ of exact exchange, in one snapshot of PET-MAD's zero-point and 300 K vibrations. The channel's edges are HSE06's at r²SCAN's lattice, with the valence edge raised as spin–orbit coupling raises r²SCAN's. The code is our DFT code, but for the channel's lattice and spin–orbit shift and the glass's ε∞, which are VASP's.", "check_against_measurements": {"summary": "This method failed its check, against internal photoemission from one group on 12 channels and photoemission from seven groups on silicon. Between channels, a change in the insulator's conduction edge over the channel's valence edge was 0.68 eV off (root mean square), where 0.5 was allowed and predicting no change gives 0.70. A change of insulator was 0.69 eV off for electrons, against 0.64, and 0.87 for holes, against 0.92. Without silica, both were about twice as far off as predicting no change. Against internal photoemission, the conduction edges of insulators other than silica lay 0.5 eV too low on silicon, on average, and 0.5 eV too high on germanium. Barriers for holes were 0.7 eV too high on average, and Al₂O₃'s and HfO₂'s on silicon 0.9 to 2.3 eV too high. Nine of the alloy channels weren't compared, SiGe among them. The channel's gap, which the barrier for electrons subtracts, is unchecked, as are the density, the permittivity and the bonds.", "properties": {}}, "caveats": ["The potential feels no long-range field, and it sets where the ions near the interface end up, and so the interface's dipole. Melting eight pairs again in r²SCAN moved their mean barriers by up to 0.7 eV, and the standard errors leave that out.", "A stack has a gap if r²SCAN gives it over 0.3 eV at its one k-point. The others are averaged in, and the mean is unsound if they are the majority.", "By our own rule, a cell is partly crystallised if its cations' strongest Bragg peak is over half a perfect crystal's. Glassy ones have 0.15 to 0.4 of it, and some lie between.", "The hybrid's gaps of these glasses can miss those of real films by about 2 eV either way. Silica's is 9.9 eV against a measured 8.9 (Afanas'ev and Stesmans, 2000)."], "this_stack": {"electron_barrier_ev": 1.687, "hole_barrier_ev": 3.953, "r2scan_gap_at_one_k_point_ev": 0.453}, "mean_of_all_stacks": {"electron_barrier_ev": 1.838, "hole_barrier_ev": 3.802, "percent_with_a_gap": 90.0}, "partly_crystallised": false, "strongest_bragg_peak_of_the_cations": 0.203, "mean_atom_of_the_channel_faces": {"bonds_to_insulator_anions": 2.188, "bonds_to_insulator_cations": 0.0, "bonds_along_the_face": 0.0, "share_with_under_four_bonds": 0.0}, "largest_force_left_ev_angstrom": 0.138, "quench_ps": 13.8, "structure_from_learned_potential": {"lattice_angstrom": [[11.361, 0.0, 0.0], [0.0, 11.361, 0.0], [0.0, 0.0, 34.089]], "sites_fractional": [["Ge", 0.0277, 0.025, 0.4233], ["Ge", 0.2464, 0.2147, 0.4126], ["Ge", 0.0354, 0.5159, 0.4139], ["Ge", 0.2409, 0.7261, 0.417], ["Ge", 0.5921, 0.0234, 0.4386], ["Ge", 0.7263, 0.2681, 0.4237], ["Ge", 0.5126, 0.5085, 0.4094], ["Ge", 0.7319, 0.7065, 0.42], ["Ge", 0.1343, 0.3649, 0.3746], ["Ge", 0.399, 0.0963, 0.3784], ["Ge", 0.1298, 0.8795, 0.3789], ["Ge", 0.3664, 0.6203, 0.3719], ["Ge", 0.626, 0.3703, 0.3706], ["Ge", 0.8733, 0.1357, 0.3841], ["Ge", 0.6339, 0.8842, 0.383], ["Ge", 0.8821, 0.6179, 0.3753], ["Ge", 0.9954, 0.2489, 0.3357], ["Ge", 0.2535, 0.0012, 0.3346], ["Ge", 0.0018, 0.7548, 0.3359], ["Ge", 0.2468, 0.4945, 0.3318], ["Ge", 0.4932, 0.2425, 0.334], ["Ge", 0.7558, 0.0056, 0.3378], ["Ge", 0.5006, 0.756, 0.3366], ["Ge", 0.7526, 0.5001, 0.3326], ["Ge", 0.125, 0.125, 0.2916], ["Ge", 0.375, 0.375, 0.2916], ["Ge", 0.125, 0.625, 0.2916], ["Ge", 0.375, 0.875, 0.2916], ["Ge", 0.625, 0.125, 0.2916], ["Ge", 0.875, 0.375, 0.2916], ["Ge", 0.625, 0.625, 0.2916], ["Ge", 0.875, 0.875, 0.2916], ["Ge", 0.0, 0.0, 0.2499], ["Ge", 0.25, 0.25, 0.2499], ["Ge", 0.0, 0.5, 0.2499], ["Ge", 0.25, 0.75, 0.2499], ["Ge", 0.5, 0.0, 0.2499], ["Ge", 0.75, 0.25, 0.2499], ["Ge", 0.5, 0.5, 0.2499], ["Ge", 0.75, 0.75, 0.2499], ["Ge", 0.125, 0.375, 0.2083], ["Ge", 0.375, 0.125, 0.2083], ["Ge", 0.125, 0.875, 0.2083], ["Ge", 0.375, 0.625, 0.2083], ["Ge", 0.625, 0.375, 0.2083], ["Ge", 0.875, 0.125, 0.2083], ["Ge", 0.625, 0.875, 0.2083], ["Ge", 0.875, 0.625, 0.2083], ["Ge", 0.0, 0.25, 0.1666], ["Ge", 0.25, 0.0, 0.1666], ["Ge", 0.0, 0.75, 0.1666], ["Ge", 0.25, 0.5, 0.1666], ["Ge", 0.5, 0.25, 0.1666], ["Ge", 0.75, 0.0, 0.1666], ["Ge", 0.5, 0.75, 0.1666], ["Ge", 0.75, 0.5, 0.1666], ["Ge", 0.125, 0.125, 0.125], ["Ge", 0.375, 0.375, 0.125], ["Ge", 0.125, 0.625, 0.125], ["Ge", 0.375, 0.875, 0.125], ["Ge", 0.625, 0.125, 0.125], ["Ge", 0.875, 0.375, 0.125], ["Ge", 0.625, 0.625, 0.125], ["Ge", 0.875, 0.875, 0.125], ["Ge", 0.0009, 0.0019, 0.0831], ["Ge", 0.2509, 0.2531, 0.0823], ["Ge", 0.0009, 0.4985, 0.0849], ["Ge", 0.2515, 0.7543, 0.0841], ["Ge", 0.495, 0.9967, 0.0818], ["Ge", 0.7495, 0.2553, 0.0842], ["Ge", 0.5045, 0.4935, 0.0828], ["Ge", 0.7448, 0.7515, 0.0825], ["Ge", 0.1176, 0.3741, 0.042], ["Ge", 0.3826, 0.1368, 0.0401], ["Ge", 0.1444, 0.8951, 0.0431], ["Ge", 0.3722, 0.622, 0.0452], ["Ge", 0.6603, 0.4027, 0.041], ["Ge", 0.8815, 0.1362, 0.0437], ["Ge", 0.605, 0.855, 0.0391], ["Ge", 0.8858, 0.6325, 0.0456], ["Ge", 0.9971, 0.2596, 0.996], ["Ge", 0.2301, 0.0472, 0.9977], ["Ge", 0.0342, 0.7454, 0.01], ["Ge", 0.2279, 0.5206, 0.0047], ["Ge", 0.5447, 0.2492, 0.0077], ["Ge", 0.7284, 0.0129, 0.0152], ["Ge", 0.4785, 0.7173, 0.9908], ["Ge", 0.8346, 0.5159, 0.9891], ["O", 0.4881, 0.2731, 0.6764], ["Ge", 0.1952, 0.1393, 0.6512], ["Ta", 0.5978, 0.8655, 0.8745], ["O", 0.1689, 0.257, 0.8678], ["Ge", 0.6012, 0.5707, 0.4927], ["Ta", 0.8718, 0.706, 0.8398], ["Ge", 0.3674, 0.199, 0.6962], ["O", 0.4654, 0.2318, 0.5991], ["O", 0.8618, 0.2817, 0.7765], ["O", 0.128, 0.6277, 0.4323], ["O", 0.9726, 0.3723, 0.8572], ["O", 0.1391, 0.6407, 0.9851], ["O", 0.552, 0.5006, 0.6638], ["O", 0.3091, 0.0635, 0.6778], ["O", 0.113, 0.704, 0.5939], ["O", 0.0822, 0.5215, 0.5484], ["Ge", 0.5037, 0.2083, 0.5507], ["Ta", 0.3349, 0.6977, 0.5135], ["Ta", 0.0038, 0.9213, 0.7735], ["O", 0.9544, 0.0427, 0.7389], ["O", 0.4332, 0.8295, 0.8758], ["Ta", 0.9648, 0.4148, 0.9119], ["Ta", 0.3155, 0.5407, 0.7782], ["Ta", 0.1893, 0.1032, 0.8417], ["O", 0.4399, 0.653, 0.7857], ["O", 0.0776, 0.8254, 0.7378], ["Ge", 0.1351, 0.185, 0.5639], ["Ge", 0.1164, 0.3887, 0.7382], ["Ta", 0.7021, 0.934, 0.7866], ["O", 0.9821, 0.7833, 0.9631], ["O", 0.299, 0.5234, 0.4979], ["O", 0.1376, 0.1289, 0.4378], ["O", 0.3086, 0.6336, 0.5657], ["O", 0.1297, 0.0158, 0.7975], ["O", 0.8984, 0.5797, 0.8054], ["O", 0.6482, 0.1824, 0.5361], ["Ta", 0.4907, 0.2736, 0.7834], ["O", 0.0541, 0.4992, 0.7104], ["O", 0.6386, 0.6411, 0.6066], ["O", 0.0895, 0.5358, 0.9003], ["O", 0.0845, 0.2424, 0.7295], ["O", 0.6328, 0.7254, 0.9032], ["Ge", 0.547, 0.7, 0.7515], ["O", 0.7537, 0.9588, 0.8862], ["O", 0.8538, 0.5041, 0.5995], ["O", 0.8469, 0.051, 0.5382], ["O", 0.3638, 0.8547, 0.532], ["O", 0.2003, 0.7783, 0.9138], ["O", 0.6918, 0.6388, 0.7509], ["Ta", 0.9059, 0.4104, 0.8094], ["O", 0.9692, 0.7506, 0.8852], ["O", 0.0473, 0.1072, 0.6631], ["O", 0.9421, 0.5482, 0.95], ["O", 0.5592, 0.2615, 0.8345], ["Ta", 0.2437, 0.6092, 0.6162], ["Ge", 0.2814, 0.3463, 0.8499], ["O", 0.1085, 0.1384, 0.9935], ["O", 0.4634, 0.3409, 0.5266], ["O", 0.835, 0.2142, 0.7008], ["O", 0.3319, 0.742, 0.4582], ["O", 0.5988, 0.9446, 0.5398], ["O", 0.4689, 0.9783, 0.4665], ["O", 0.0286, 0.3046, 0.9455], ["O", 0.9812, 0.8538, 0.5433], ["Ta", 0.5461, 0.6601, 0.6558], ["Ge", 0.6927, 0.5853, 0.9113], ["Ta", 0.0595, 0.6842, 0.9243], ["O", 0.452, 0.4262, 0.783], ["Ta", 0.8726, 0.071, 0.8651], ["O", 0.8222, 0.846, 0.7532], ["O", 0.0325, 0.2699, 0.5896], ["O", 0.6001, 0.1806, 0.4374], ["O", 0.765, 0.9557, 0.9689], ["Ge", 0.9744, 0.9869, 0.5186], ["O", 0.9843, 0.8005, 0.8127], ["O", 0.5577, 0.9708, 0.9165], ["O", 0.7935, 0.2039, 0.8503], ["O", 0.7293, 0.7886, 0.8315], ["O", 0.6937, 0.5084, 0.531], ["O", 0.2142, 0.2932, 0.5371], ["O", 0.8042, 0.3771, 0.9096], ["O", 0.0909, 0.0809, 0.5303], ["O", 0.4733, 0.6805, 0.7082], ["O", 0.0582, 0.4106, 0.7851], ["O", 0.7303, 0.6206, 0.4673], ["O", 0.2751, 0.0043, 0.872], ["O", 0.2894, 0.4643, 0.9606], ["O", 0.5823, 0.8483, 0.7612], ["O", 0.4861, 0.5943, 0.9566], ["Ta", 0.6969, 0.065, 0.9314], ["O", 0.9183, 0.6836, 0.7034], ["Ge", 0.759, 0.215, 0.746], ["O", 0.3506, 0.4597, 0.6199], ["O", 0.1774, 0.6768, 0.6689], ["O", 0.8539, 0.1189, 0.9193], ["Ta", 0.3187, 0.3667, 0.5023], ["O", 0.9791, 0.9611, 0.468], ["O", 0.9075, 0.6245, 0.5185], ["O", 0.8142, 0.5936, 0.8801], ["O", 0.8606, 0.3645, 0.9963], ["O", 0.628, 0.2918, 0.7526], ["O", 0.6218, 0.3974, 0.5989], ["O", 0.5192, 0.4772, 0.4616], ["Ge", 0.4584, 0.9642, 0.5178], ["O", 0.4889, 0.3222, 0.9646], ["Ta", 0.0857, 0.6656, 0.7123], ["Ta", 0.3252, 0.8838, 0.9156], ["O", 0.5055, 0.6676, 0.5136], ["Ta", 0.004, 0.4351, 0.5849], ["O", 0.9811, 0.4637, 0.4592], ["O", 0.3737, 0.3845, 0.8886], ["O", 0.6001, 0.6382, 0.4036], ["O", 0.4045, 0.1014, 0.5338], ["O", 0.1632, 0.7255, 0.5091], ["Ta", 0.8568, 0.4755, 0.4954], ["O", 0.3261, 0.2259, 0.8188], ["O", 0.2683, 0.4149, 0.7432], ["O", 0.4013, 0.1832, 0.7459], ["Ge", 0.7047, 0.5194, 0.5849], ["O", 0.7627, 0.3617, 0.4636], ["O", 0.2472, 0.2748, 0.6722], ["O", 0.5963, 0.9675, 0.829], ["O", 0.7026, 0.0761, 0.7591], ["O", 0.9046, 0.3819, 0.5349], ["O", 0.8577, 0.9898, 0.8137], ["O", 0.2615, 0.4847, 0.8269], ["O", 0.6339, 0.2076, 0.9107], ["Ta", 0.0433, 0.6978, 0.5429], ["Ta", 0.6778, 0.3225, 0.8703], ["O", 0.3052, 0.2972, 0.4534], ["O", 0.6341, 0.1263, 0.9872], ["O", 0.4003, 0.8141, 0.9598], ["O", 0.7162, 0.0061, 0.4712], ["O", 0.6826, 0.7501, 0.6797], ["O", 0.2141, 0.1151, 0.6013], ["O", 0.1966, 0.635, 0.7561], ["O", 0.2734, 0.0077, 0.9497], ["O", 0.7121, 0.5681, 0.962], ["O", 0.1177, 0.4864, 0.6222], ["O", 0.745, 0.4183, 0.8308], ["Ge", 0.7797, 0.7292, 0.7189], ["Ta", 0.4837, 0.3724, 0.6308], ["O", 0.5915, 0.4674, 0.8985], ["Ge", 0.7042, 0.0444, 0.5209], ["O", 0.0389, 0.0747, 0.8652], ["Ta", 0.4366, 0.4472, 0.9354], ["Ge", 0.9794, 0.156, 0.706], ["O", 0.3939, 0.6849, 0.6357]]}, "structure_after_r2scan": {"lattice_angstrom": [[11.361, 0.0, 0.0], [0.0, 11.361, 0.0], [0.0, 0.0, 34.089]], "sites_fractional": [["Ge", 0.0306, 0.029, 0.42], ["Ge", 0.2521, 0.2138, 0.4089], ["Ge", 0.0386, 0.5147, 0.4105], ["Ge", 0.2381, 0.7277, 0.4133], ["Ge", 0.6029, 0.021, 0.4373], ["Ge", 0.7284, 0.2664, 0.4201], ["Ge", 0.5119, 0.5072, 0.4058], ["Ge", 0.7327, 0.7026, 0.4151], ["Ge", 0.1387, 0.3642, 0.3728], ["Ge", 0.4023, 0.0903, 0.377], ["Ge", 0.13, 0.8821, 0.3772], ["Ge", 0.3655, 0.6207, 0.3704], ["Ge", 0.6244, 0.3672, 0.3688], ["Ge", 0.8764, 0.137, 0.3826], ["Ge", 0.639, 0.8858, 0.382], ["Ge", 0.8842, 0.6143, 0.373], ["Ge", 0.9974, 0.2502, 0.3342], ["Ge", 0.2538, 0.0031, 0.3329], ["Ge", 0.0025, 0.7553, 0.3345], ["Ge", 0.2474, 0.4954, 0.33], ["Ge", 0.4907, 0.2397, 0.3326], ["Ge", 0.7582, 0.0072, 0.3364], ["Ge", 0.5028, 0.756, 0.3363], ["Ge", 0.7505, 0.4988, 0.3314], ["Ge", 0.125, 0.125, 0.2916], ["Ge", 0.375, 0.375, 0.2916], ["Ge", 0.125, 0.625, 0.2916], ["Ge", 0.375, 0.875, 0.2916], ["Ge", 0.625, 0.125, 0.2916], ["Ge", 0.875, 0.375, 0.2916], ["Ge", 0.625, 0.625, 0.2916], ["Ge", 0.875, 0.875, 0.2916], ["Ge", 0.0, 0.0, 0.2499], ["Ge", 0.25, 0.25, 0.2499], ["Ge", 0.0, 0.5, 0.2499], ["Ge", 0.25, 0.75, 0.2499], ["Ge", 0.5, 0.0, 0.2499], ["Ge", 0.75, 0.25, 0.2499], ["Ge", 0.5, 0.5, 0.2499], ["Ge", 0.75, 0.75, 0.2499], ["Ge", 0.125, 0.375, 0.2083], ["Ge", 0.375, 0.125, 0.2083], ["Ge", 0.125, 0.875, 0.2083], ["Ge", 0.375, 0.625, 0.2083], ["Ge", 0.625, 0.375, 0.2083], ["Ge", 0.875, 0.125, 0.2083], ["Ge", 0.625, 0.875, 0.2083], ["Ge", 0.875, 0.625, 0.2083], ["Ge", 0.0, 0.25, 0.1666], ["Ge", 0.25, 0.0, 0.1666], ["Ge", 0.0, 0.75, 0.1666], ["Ge", 0.25, 0.5, 0.1666], ["Ge", 0.5, 0.25, 0.1666], ["Ge", 0.75, 0.0, 0.1666], ["Ge", 0.5, 0.75, 0.1666], ["Ge", 0.75, 0.5, 0.1666], ["Ge", 0.125, 0.125, 0.125], ["Ge", 0.375, 0.375, 0.125], ["Ge", 0.125, 0.625, 0.125], ["Ge", 0.375, 0.875, 0.125], ["Ge", 0.625, 0.125, 0.125], ["Ge", 0.875, 0.375, 0.125], ["Ge", 0.625, 0.625, 0.125], ["Ge", 0.875, 0.875, 0.125], ["Ge", 0.0015, 0.0005, 0.0829], ["Ge", 0.2528, 0.25, 0.082], ["Ge", 0.002, 0.496, 0.0843], ["Ge", 0.2524, 0.7533, 0.0835], ["Ge", 0.494, 0.9945, 0.0812], ["Ge", 0.7495, 0.2552, 0.0839], ["Ge", 0.5061, 0.4918, 0.0827], ["Ge", 0.7464, 0.7484, 0.082], ["Ge", 0.1171, 0.3684, 0.041], ["Ge", 0.3813, 0.1316, 0.0379], ["Ge", 0.1406, 0.8889, 0.0412], ["Ge", 0.3721, 0.6177, 0.0439], ["Ge", 0.6579, 0.4002, 0.0395], ["Ge", 0.8822, 0.1359, 0.0432], ["Ge", 0.6064, 0.8527, 0.038], ["Ge", 0.8831, 0.6243, 0.0433], ["Ge", 0.0002, 0.2528, 0.9942], ["Ge", 0.2266, 0.0397, 0.9963], ["Ge", 0.0312, 0.7381, 0.0081], ["Ge", 0.2267, 0.515, 0.0041], ["Ge", 0.5458, 0.2438, 0.007], ["Ge", 0.7318, 0.0102, 0.0156], ["Ge", 0.4781, 0.7091, 0.9892], ["Ge", 0.8291, 0.5029, 0.9876], ["O", 0.4765, 0.2779, 0.674], ["Ge", 0.1879, 0.1404, 0.6474], ["Ta", 0.5973, 0.8585, 0.8745], ["O", 0.1644, 0.2437, 0.8647], ["Ge", 0.6013, 0.5718, 0.4888], ["Ta", 0.8688, 0.6935, 0.8378], ["Ge", 0.358, 0.1994, 0.6938], ["O", 0.465, 0.2362, 0.5961], ["O", 0.8573, 0.2693, 0.774], ["O", 0.1232, 0.6325, 0.4288], ["O", 0.9722, 0.3686, 0.854], ["O", 0.1361, 0.6318, 0.9829], ["O", 0.5483, 0.5076, 0.6602], ["O", 0.3037, 0.0655, 0.6728], ["O", 0.1119, 0.7075, 0.5897], ["O", 0.0788, 0.5252, 0.5439], ["Ge", 0.5065, 0.2136, 0.5479], ["Ta", 0.3356, 0.7012, 0.5092], ["Ta", 0.0007, 0.908, 0.7711], ["O", 0.9527, 0.0235, 0.7336], ["O", 0.4328, 0.828, 0.8746], ["Ta", 0.9643, 0.4045, 0.9105], ["Ta", 0.307, 0.5226, 0.7752], ["Ta", 0.1861, 0.0891, 0.8388], ["O", 0.4316, 0.6362, 0.779], ["O", 0.0732, 0.8096, 0.7358], ["Ge", 0.1382, 0.1918, 0.5591], ["Ge", 0.1096, 0.375, 0.733], ["Ta", 0.7001, 0.9219, 0.7859], ["O", 0.98, 0.7738, 0.9606], ["O", 0.3018, 0.529, 0.493], ["O", 0.1389, 0.1342, 0.4341], ["O", 0.3063, 0.633, 0.5613], ["O", 0.127, 0.003, 0.7938], ["O", 0.8897, 0.5694, 0.8018], ["O", 0.6521, 0.1882, 0.5345], ["Ta", 0.4845, 0.2597, 0.7816], ["O", 0.0561, 0.4846, 0.7027], ["O", 0.6336, 0.6455, 0.6014], ["O", 0.0887, 0.5242, 0.8983], ["O", 0.0761, 0.2275, 0.7272], ["O", 0.6277, 0.7144, 0.9009], ["Ge", 0.5393, 0.6926, 0.7471], ["O", 0.7562, 0.9487, 0.8853], ["O", 0.8505, 0.5109, 0.5952], ["O", 0.8537, 0.0598, 0.5365], ["O", 0.369, 0.8563, 0.5291], ["O", 0.1972, 0.7646, 0.9117], ["O", 0.6819, 0.6269, 0.7451], ["Ta", 0.9011, 0.4008, 0.8068], ["O", 0.9663, 0.736, 0.883], ["O", 0.0395, 0.1057, 0.6579], ["O", 0.9366, 0.5386, 0.9472], ["O", 0.5556, 0.2506, 0.8323], ["Ta", 0.2411, 0.6119, 0.6118], ["Ge", 0.2784, 0.3334, 0.8488], ["O", 0.102, 0.1255, 0.9891], ["O", 0.4676, 0.3445, 0.5229], ["O", 0.8274, 0.1986, 0.6986], ["O", 0.3298, 0.7463, 0.4547], ["O", 0.605, 0.9497, 0.5386], ["O", 0.4787, 0.9743, 0.4647], ["O", 0.0348, 0.2963, 0.9428], ["O", 0.9815, 0.8594, 0.5394], ["Ta", 0.5434, 0.6661, 0.6512], ["Ge", 0.6876, 0.5744, 0.9092], ["Ta", 0.0558, 0.6716, 0.923], ["O", 0.4462, 0.4121, 0.7797], ["Ta", 0.8703, 0.0602, 0.8629], ["O", 0.818, 0.8324, 0.7511], ["O", 0.0322, 0.2746, 0.5839], ["O", 0.6031, 0.178, 0.4339], ["O", 0.7757, 0.9563, 0.9692], ["Ge", 0.9776, 0.9936, 0.5152], ["O", 0.9818, 0.7881, 0.8104], ["O", 0.5655, 0.9608, 0.9174], ["O", 0.7889, 0.1902, 0.8468], ["O", 0.7288, 0.7802, 0.8297], ["O", 0.6934, 0.5125, 0.5273], ["O", 0.2196, 0.2971, 0.5321], ["O", 0.8038, 0.3652, 0.9053], ["O", 0.0964, 0.086, 0.5257], ["O", 0.4691, 0.6932, 0.7027], ["O", 0.0488, 0.405, 0.779], ["O", 0.7307, 0.6186, 0.4628], ["O", 0.2699, 0.9903, 0.8691], ["O", 0.2873, 0.455, 0.9599], ["O", 0.5784, 0.8362, 0.7611], ["O", 0.4841, 0.5854, 0.9544], ["Ta", 0.7026, 0.058, 0.9315], ["O", 0.9127, 0.668, 0.701], ["Ge", 0.7534, 0.2021, 0.7443], ["O", 0.3487, 0.4612, 0.6164], ["O", 0.1728, 0.6737, 0.6654], ["O", 0.8574, 0.1127, 0.9163], ["Ta", 0.3244, 0.3718, 0.4976], ["O", 0.9823, 0.965, 0.4649], ["O", 0.9088, 0.6301, 0.512], ["O", 0.8061, 0.5829, 0.8767], ["O", 0.8609, 0.3509, 0.9892], ["O", 0.6207, 0.2768, 0.7497], ["O", 0.6191, 0.4012, 0.5956], ["O", 0.5187, 0.4768, 0.4584], ["Ge", 0.4652, 0.9661, 0.5158], ["O", 0.4904, 0.3145, 0.9627], ["Ta", 0.0811, 0.6522, 0.7084], ["Ta", 0.319, 0.873, 0.9146], ["O", 0.5067, 0.6722, 0.5083], ["Ta", 0.9998, 0.4391, 0.5803], ["O", 0.9837, 0.462, 0.4558], ["O", 0.3698, 0.3758, 0.887], ["O", 0.5986, 0.6373, 0.4007], ["O", 0.4104, 0.1046, 0.5303], ["O", 0.1628, 0.7302, 0.5057], ["Ta", 0.8572, 0.4784, 0.4904], ["O", 0.3248, 0.2152, 0.8166], ["O", 0.2622, 0.398, 0.7398], ["O", 0.3945, 0.1737, 0.7426], ["Ge", 0.7014, 0.5229, 0.581], ["O", 0.7638, 0.3647, 0.4591], ["O", 0.235, 0.2746, 0.6706], ["O", 0.5974, 0.9597, 0.8283], ["O", 0.6982, 0.0623, 0.7572], ["O", 0.9021, 0.3863, 0.5308], ["O", 0.8574, 0.9788, 0.8102], ["O", 0.254, 0.4686, 0.8242], ["O", 0.6349, 0.1967, 0.9086], ["Ta", 0.0412, 0.7029, 0.5385], ["Ta", 0.675, 0.3115, 0.8684], ["O", 0.3109, 0.3006, 0.4492], ["O", 0.6383, 0.1231, 0.9858], ["O", 0.3984, 0.8034, 0.9573], ["O", 0.7258, 0.0117, 0.4705], ["O", 0.6854, 0.7472, 0.6754], ["O", 0.2143, 0.1235, 0.5975], ["O", 0.1891, 0.6163, 0.7522], ["O", 0.2688, 0.9971, 0.9476], ["O", 0.7101, 0.5603, 0.9595], ["O", 0.1166, 0.4891, 0.617], ["O", 0.7404, 0.4048, 0.8275], ["Ge", 0.7756, 0.7197, 0.716], ["Ta", 0.4808, 0.3761, 0.6283], ["O", 0.5889, 0.4559, 0.8958], ["Ge", 0.7101, 0.0508, 0.52], ["O", 0.0364, 0.0624, 0.8617], ["Ta", 0.4331, 0.4382, 0.9344], ["Ge", 0.9724, 0.1419, 0.7025], ["O", 0.391, 0.6894, 0.6307]]}, "definitions": "The barrier for holes is the channel's valence edge less the insulator's, and that for electrons is the insulator's conduction edge less the channel's. By our own rule, the glass's valence edge passes over one filled level for every 20 anions, which in oxides usually puts it 0.2 to 0.7 eV under the highest, and with nitrogen can put it further. Its conduction edge passes over up to as many empty levels that are spread over fewer than ten atoms.", "run_times": ["r²SCAN and HSE06 on the channel's crystal in our DFT code (8 atoms): 44 s on 16 vCPUs (Intel Xeon).", "melt, quench and vibrations of the glass with PET-MAD, 6 runs (99 atoms): 1,919 to 2,270 s each on 4 vCPUs (AMD EPYC).", "r²SCAN relaxation of the glass in our DFT code, 6 runs (99 atoms): 188 to 647 s each on 16 vCPUs (AMD EPYC, Intel Xeon).", "levels of the glass in our DFT code, once with HSE06 and twice with dielectric-dependent PBE0, 6 runs (99 atoms): 262 to 554 s each on 16 vCPUs (AMD EPYC, Intel Xeon).", "melt and quench of the insulator on the channel with PET-MAD, 10 runs (236 atoms): 739 to 1,341 s each on 16 vCPUs (AMD EPYC, Intel Xeon).", "r²SCAN relaxation of the stack in our DFT code, 10 runs (236 atoms): 302 to 1,204 s each on 16 vCPUs (AMD EPYC, Intel Xeon)."]}